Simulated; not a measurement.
{"series": "Core levels after adsorption of the compounds MCl4 on bare Ru(0001)", "what_changes": "the central atom M", "about": "These values are gathered from the members' own records, and the series may have further members that aren't given here. A pair of members is compared in the methods that have both. The methods disagree on it if two put it in opposite orders, each by more than any stated margin, and it's otherwise too close to tell if one is within that margin. Signs are counted likewise. A percentage is null where the mean size is within the margin. Agreement between methods doesn't show that they're right.", "quantities": [{"quantity": "shift of the named atom's line from the free molecule's, in eV", "methods_and_checks": ["Plane-wave PAW DFT in VASP 6.6.1, as the difference of total energies with and without a core hole, corrected on a surface for the hole's periodic images. Each functional takes the same structure, which r²SCAN+rVV10 in our DFT code relaxed, mostly from a learned potential's proposal. Each element's binding energies are tied to one measured line, so the functionals' agreement on their size shows little, and it's their changes between members that test them. The runs have a frozen core, and on our test molecules r²SCAN's 2p shifts of Al, Si, P and S were on average 6 to 7% larger than all-electron PySCF's, by up to 0.6 eV, and some metals' were off by as large a share or more. A small shift whose initial- and final-state parts nearly cancel can be off by a larger one. A member with unlike atoms of an element gives the sort that its note names. Unless the quantity names an element, that atom can be of another element from one member to the next, as the one that binds comes first. Outside metals each face has its own zero, its vacuum level, so a change of binding energy between faces includes that of their potentials, and spectra wouldn't show it as it stands. Members can differ in their site and coverage, and their own records have the known errors."], "members": [{"member": "SiCl4", "note": "2p3/2 of Si in SiCl4, bonded to 4 Cl; counted from free SiCl4's Si bonded to 4 Cl; its sort is unchecked against measurements", "r²SCAN": -1.82, "RPBE": -2.02, "PBEsol": -1.81}, {"member": "TiCl4", "note": "2p3/2 of Ti in TiCl4, bonded to 4 Cl, and to Ru of the surface; counted from free TiCl4's Ti bonded to 4 Cl; its own record has a doubt; its sort is unchecked against measurements. The runs have no spin, and for such a Ti cases with and without spin compare poorly.", "RPBE": -5.19, "PBEsol": -4.87}, {"member": "ZrCl4", "note": "3d5/2 of Zr in ZrCl4, bonded to 4 Cl, and to Ru of the surface; counted from free ZrCl4's Zr bonded to 4 Cl; its sort is unchecked against measurements", "r²SCAN": -4.18, "RPBE": -4.13, "PBEsol": -3.84}, {"member": "HfCl4", "note": "4f7/2 of Hf in HfCl4, bonded to 4 Cl, and to 2 Ru of the surface; counted from free HfCl4's Hf bonded to 4 Cl; its sort is unchecked against measurements", "r²SCAN": -3.65, "RPBE": -3.61, "PBEsol": -3.37}]}, {"quantity": "Cl 2p3/2 binding energy from the Fermi level, in eV", "methods_and_checks": ["Plane-wave PAW DFT in VASP 6.6.1, as the difference of total energies with and without a core hole, corrected on a surface for the hole's periodic images. Each functional takes the same structure, which r²SCAN+rVV10 in our DFT code relaxed, mostly from a learned potential's proposal. Each element's binding energies are tied to one measured line, so the functionals' agreement on their size shows little, and it's their changes between members that test them. The runs have a frozen core, and on our test molecules r²SCAN's 2p shifts of Al, Si, P and S were on average 6 to 7% larger than all-electron PySCF's, by up to 0.6 eV, and some metals' were off by as large a share or more. A small shift whose initial- and final-state parts nearly cancel can be off by a larger one. A member with unlike atoms of an element gives the sort that its note names. Unless the quantity names an element, that atom can be of another element from one member to the next, as the one that binds comes first. Outside metals each face has its own zero, its vacuum level, so a change of binding energy between faces includes that of their potentials, and spectra wouldn't show it as it stands. Members can differ in their site and coverage, and their own records have the known errors."], "members": [{"member": "SiCl4", "note": "2p3/2 of Cl in SiCl4, bonded to Si, and to Ru of the surface; its sort is unchecked against measurements", "r²SCAN": 200.74, "RPBE": 200.58, "PBEsol": 200.53}, {"member": "TiCl4", "note": "2p3/2 of Cl in TiCl4, bonded to Ti, and to 2 Ru of the surface; its sort is unchecked against measurements", "r²SCAN": 198.93, "RPBE": 198.96, "PBEsol": 199.0}, {"member": "ZrCl4", "note": "2p3/2 of Cl in ZrCl4, bonded to Zr, and to 2 Ru of the surface; its sort is unchecked against measurements", "r²SCAN": 199.03, "RPBE": 199.04, "PBEsol": 199.08}, {"member": "HfCl4", "note": "2p3/2 of Cl in HfCl4, bonded to Hf, and to Ru of the surface; its sort is unchecked against measurements", "r²SCAN": 198.57, "RPBE": 198.6, "PBEsol": 198.61}], "agreement": {"margin": 0.1, "all methods": {"on_each_member's_sign": {"agree": 4, "disagree": 0}, "on_each_pair's_order": {"agree": 5, "disagree": 0, "too_close_to_tell": 1}}, "RPBE against r²SCAN": {"on_each_member's_sign": {"agree": 4, "disagree": 0}, "on_each_pair's_order": {"agree": 5, "disagree": 0, "too_close_to_tell": 1}, "mean_difference": -0.0225, "mean_absolute_difference_as_percent_of_the_mean_size": 0.0, "mean_absolute_difference_in_changes_between_members_as_percent_of_their_mean_size": 8.9}, "PBEsol against r²SCAN": {"on_each_member's_sign": {"agree": 4, "disagree": 0}, "on_each_pair's_order": {"agree": 5, "disagree": 0, "too_close_to_tell": 1}, "mean_difference": -0.0125, "mean_absolute_difference_as_percent_of_the_mean_size": 0.0, "mean_absolute_difference_in_changes_between_members_as_percent_of_their_mean_size": 12.9}}}, {"quantity": "shift from the substrate's own line, of a surface atom that the species has changed, in eV", "methods_and_checks": ["Plane-wave PAW DFT in VASP 6.6.1, as the difference of total energies with and without a core hole, corrected on a surface for the hole's periodic images. Each functional takes the same structure, which r²SCAN+rVV10 in our DFT code relaxed, mostly from a learned potential's proposal. Each element's binding energies are tied to one measured line, so the functionals' agreement on their size shows little, and it's their changes between members that test them. The runs have a frozen core, and on our test molecules r²SCAN's 2p shifts of Al, Si, P and S were on average 6 to 7% larger than all-electron PySCF's, by up to 0.6 eV, and some metals' were off by as large a share or more. A small shift whose initial- and final-state parts nearly cancel can be off by a larger one. A member with unlike atoms of an element gives the sort that its note names. Unless the quantity names an element, that atom can be of another element from one member to the next, as the one that binds comes first. Outside metals each face has its own zero, its vacuum level, so a change of binding energy between faces includes that of their potentials, and spectra wouldn't show it as it stands. Members can differ in their site and coverage, and their own records have the known errors."], "members": [{"member": "SiCl4", "note": "3d5/2 of surface Ru bonded to 9 Ru, and to Cl of the species; its sort is unchecked against measurements", "r²SCAN": -0.33, "RPBE": -0.32, "PBEsol": -0.28}, {"member": "TiCl4", "note": "3d5/2 of surface Ru bonded to 9 Ru, and to Ti of the species; its sort is unchecked against measurements", "r²SCAN": -0.47, "RPBE": -0.45, "PBEsol": -0.46}, {"member": "ZrCl4", "note": "3d5/2 of surface Ru bonded to 9 Ru, and to Zr of the species; its sort is unchecked against measurements", "r²SCAN": -0.49, "RPBE": -0.46, "PBEsol": -0.48}, {"member": "HfCl4", "note": "3d5/2 of surface Ru bonded to 9 Ru, and to Cl and Hf of the species; its sort is unchecked against measurements", "r²SCAN": -0.25, "RPBE": -0.23, "PBEsol": -0.21}], "agreement": {"margin": 0.1, "all methods": {"on_each_member's_sign": {"agree": 4, "disagree": 0}, "on_each_pair's_order": {"agree": 4, "disagree": 0, "too_close_to_tell": 2}}, "RPBE against r²SCAN": {"on_each_member's_sign": {"agree": 4, "disagree": 0}, "on_each_pair's_order": {"agree": 4, "disagree": 0, "too_close_to_tell": 2}, "mean_difference": 0.02, "mean_absolute_difference_as_percent_of_the_mean_size": 5.2, "mean_absolute_difference_in_changes_between_members_as_percent_of_their_mean_size": 7.0}, "PBEsol against r²SCAN": {"on_each_member's_sign": {"agree": 4, "disagree": 0}, "on_each_pair's_order": {"agree": 4, "disagree": 0, "too_close_to_tell": 2}, "mean_difference": 0.0275, "mean_absolute_difference_as_percent_of_the_mean_size": 7.1, "mean_absolute_difference_in_changes_between_members_as_percent_of_their_mean_size": 17.4}}}]}